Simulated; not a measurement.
{"formula": "TiVO4", "space_group": "Pm", "property": "electric field gradients and quadrupole couplings", "method": {"name": "r²SCAN+U (U = 1.4 eV on Ti and 1 eV on V)", "program": "dft", "known_error": "In our tests on 74 crystals, none a known magnet or with a U, 83 quadrupole couplings lay typically 10% from the measured ones, but small ones can be far off, and in four salts with nearly degenerate d orbitals Fe's Mössbauer splittings were mostly 1.6 to 3 times too large."}, "notes": ["The gradients are for atoms at rest. Vzz is the tensor's principal value of largest size. A coupling is the size of eQVzz/h, for the isotope's tabulated quadrupole moment Q (Stone, IAEA, INDC(NDS)-0833, 2021). A site's number counts its element's sites in the structure's order.", "The gradients are those of the magnetic state, whose order, uneven filling of the orbitals or slight distortion can give a site a gradient or an asymmetry that the structure's symmetry forbids. Where it makes a site's atoms differ, the largest is given. An NQR line leaves out the hyperfine field of that order, which would split it.", "The remaining notes are on the crystal's structure and ground state.", "r²SCAN+U can choose the wrong magnetic order, or give one to a crystal that really has none.", "A U can give moments to a compound with one d electron that really has none, as it does the metal SrVO₃, and VO₂, whose ions really pair."], "caution": "The crystal's structure or ground state is in some doubt; see the notes after the results.", "values": {"sites": {"Ti1": {"Vzz_1e21_V_per_m2": -3.1, "asymmetry": 0.73, "isotope": "49Ti", "quadrupole_coupling_size_MHz": 18.5, "highest_NQR_line_MHz": 3.74}, "Ti2": {"Vzz_1e21_V_per_m2": -3.27, "asymmetry": 0.75, "isotope": "49Ti", "quadrupole_coupling_size_MHz": 19.5, "highest_NQR_line_MHz": 3.93}, "Ti3": {"Vzz_1e21_V_per_m2": -3.26, "asymmetry": 0.75, "isotope": "49Ti", "quadrupole_coupling_size_MHz": 19.5, "highest_NQR_line_MHz": 3.92}, "Ti4": {"Vzz_1e21_V_per_m2": -3.11, "asymmetry": 0.73, "isotope": "49Ti", "quadrupole_coupling_size_MHz": 18.6, "highest_NQR_line_MHz": 3.75}, "V1": {"Vzz_1e21_V_per_m2": 6.25, "asymmetry": 0.14, "Vzz_axis": "towards a neighbouring O", "isotope": "51V", "quadrupole_coupling_size_MHz": 7.86, "highest_NQR_line_MHz": 1.68}, "V2": {"Vzz_1e21_V_per_m2": 6.27, "asymmetry": 0.14, "Vzz_axis": "towards a neighbouring O", "isotope": "51V", "quadrupole_coupling_size_MHz": 7.88, "highest_NQR_line_MHz": 1.69}, "V3": {"Vzz_1e21_V_per_m2": 6.24, "asymmetry": 0.15, "Vzz_axis": "towards a neighbouring O", "isotope": "51V", "quadrupole_coupling_size_MHz": 7.85, "highest_NQR_line_MHz": 1.68}, "V4": {"Vzz_1e21_V_per_m2": 6.28, "asymmetry": 0.13, "Vzz_axis": "towards a neighbouring O", "isotope": "51V", "quadrupole_coupling_size_MHz": 7.9, "highest_NQR_line_MHz": 1.69}, "O1": {"Vzz_1e21_V_per_m2": 2.44, "asymmetry": 0.26, "isotope": "17O", "quadrupole_coupling_size_MHz": 1.51, "highest_NQR_line_MHz": 0.448}, "O2": {"Vzz_1e21_V_per_m2": 3.74, "asymmetry": 0.45, "isotope": "17O", "quadrupole_coupling_size_MHz": 2.31, "highest_NQR_line_MHz": 0.669}, "O3": {"Vzz_1e21_V_per_m2": -2.22, "asymmetry": 0.18, "isotope": "17O", "quadrupole_coupling_size_MHz": 1.37, "highest_NQR_line_MHz": 0.41}, "O4": {"Vzz_1e21_V_per_m2": -3.24, "asymmetry": 0.51, "isotope": "17O", "quadrupole_coupling_size_MHz": 2.0, "highest_NQR_line_MHz": 0.574}, "O5": {"Vzz_1e21_V_per_m2": -2.25, "asymmetry": 0.19, "isotope": "17O", "quadrupole_coupling_size_MHz": 1.39, "highest_NQR_line_MHz": 0.414}, "O6": {"Vzz_1e21_V_per_m2": -3.24, "asymmetry": 0.5, "isotope": "17O", "quadrupole_coupling_size_MHz": 2.01, "highest_NQR_line_MHz": 0.576}, "O7": {"Vzz_1e21_V_per_m2": 2.48, "asymmetry": 0.25, "isotope": "17O", "quadrupole_coupling_size_MHz": 1.53, "highest_NQR_line_MHz": 0.454}, "O8": {"Vzz_1e21_V_per_m2": 3.72, "asymmetry": 0.45, "isotope": "17O", "quadrupole_coupling_size_MHz": 2.3, "highest_NQR_line_MHz": 0.665}, "O9": {"Vzz_1e21_V_per_m2": 2.45, "asymmetry": 0.26, "isotope": "17O", "quadrupole_coupling_size_MHz": 1.52, "highest_NQR_line_MHz": 0.45}, "O10": {"Vzz_1e21_V_per_m2": 3.73, "asymmetry": 0.44, "isotope": "17O", "quadrupole_coupling_size_MHz": 2.31, "highest_NQR_line_MHz": 0.668}, "O11": {"Vzz_1e21_V_per_m2": 2.47, "asymmetry": 0.25, "isotope": "17O", "quadrupole_coupling_size_MHz": 1.53, "highest_NQR_line_MHz": 0.452}, "O12": {"Vzz_1e21_V_per_m2": 3.73, "asymmetry": 0.46, "isotope": "17O", "quadrupole_coupling_size_MHz": 2.31, "highest_NQR_line_MHz": 0.667}, "O13": {"Vzz_1e21_V_per_m2": -2.23, "asymmetry": 0.18, "isotope": "17O", "quadrupole_coupling_size_MHz": 1.38, "highest_NQR_line_MHz": 0.412}, "O14": {"Vzz_1e21_V_per_m2": -3.25, "asymmetry": 0.49, "isotope": "17O", "quadrupole_coupling_size_MHz": 2.01, "highest_NQR_line_MHz": 0.578}, "O15": {"Vzz_1e21_V_per_m2": -2.23, "asymmetry": 0.18, "isotope": "17O", "quadrupole_coupling_size_MHz": 1.38, "highest_NQR_line_MHz": 0.411}, "O16": {"Vzz_1e21_V_per_m2": -3.23, "asymmetry": 0.52, "isotope": "17O", "quadrupole_coupling_size_MHz": 2.0, "highest_NQR_line_MHz": 0.573}}}, "structure": {"cell": {"a": 3.694, "b": 3.829, "c": 19.156, "beta": 90.35}, "sites": [["Ti", "1a", 0, 0, 0], ["Ti", "1a", 0.0137, 0, 0.5], ["Ti", "1b", 0.484, 0.5, 0.25], ["Ti", "1b", 0.5078, 0.5, 0.75], ["V", "1a", 0.4507, 0, 0.8685], ["V", "1a", 0.5468, 0, 0.3685], ["V", "1b", 0.9428, 0.5, 0.1185], ["V", "1b", 0.9585, 0.5, 0.6185], ["O", "1a", 0.0041, 0, 0.3884], ["O", "1a", 0.0071, 0, 0.5994], ["O", "1a", 0.4975, 0, 0.7694], ["O", "1a", 0.4945, 0, 0.9737], ["O", "1a", 0.4953, 0, 0.2694], ["O", "1a", 0.5085, 0, 0.4737], ["O", "1a", 0.9944, 0, 0.8885], ["O", "1a", 0.9909, 0, 0.0994], ["O", "1b", 0.4866, 0.5, 0.1385], ["O", "1b", 0.4968, 0.5, 0.3494], ["O", "1b", 0.5022, 0.5, 0.6385], ["O", "1b", 0.4987, 0.5, 0.8494], ["O", "1b", 0.9896, 0.5, 0.0194], ["O", "1b", 0.9876, 0.5, 0.2237], ["O", "1b", 1.0034, 0.5, 0.5194], ["O", "1b", 1.0023, 0.5, 0.7237]], "relaxed_in": "r²SCAN+U (U = 1.4 eV on Ti and 1 eV on V)", "starting_structure": "a calculated one from the Alexandria database"}, "ground_state": {"method": "r²SCAN+U", "program": "dft", "energy_above_hull_meV_per_atom": 28, "magnetic_order": "ferromagnetic", "kind_of_order_is_decided_in_this_method": false}, "notes_on_the_results": {"notes": ["By Löwdin's projections, V1's d orbitals hold 3.16 electrons, and dxy + dx²−y² − (dxz + dyz)/2 − dz² is +0.53, with z along the axis of Vzz; V2's d orbitals hold 3.15 electrons, and dxy + dx²−y² − (dxz + dyz)/2 − dz² is +0.53, with z along the axis of Vzz; V4's d orbitals hold 3.15 electrons, and dxy + dx²−y² − (dxz + dyz)/2 − dz² is +0.53, with z along the axis of Vzz. These counts move charge from anions to cations, so they compare only between sites with like neighbours, and to about 0.03 electron. A positive imbalance makes Vzz more positive, but uneven p orbitals, which aren't counted, often outweigh it.", "The remaining notes are on the crystal's structure and ground state.", "Another structure of this formula, one from Alexandria in space group C2/m, lies 23 meV per atom below the crystal.", "The magnetic order is undecided, since the lowest states are too close to rank with confidence.", "The electrons with a U may settle in several states, and this is the lowest that a search found in this cell."]}, "run_times": {"this_property": ["r²SCAN+U single point with electric field gradients (24 atoms, 200 k-points, spin-polarised): 67 s on 16 vCPUs (AMD EPYC).", "r²SCAN+U single point (24 atoms, 200 k-points, spin-polarised): 93 s on 16 vCPUs (AMD EPYC).", "Together these used 43 vCPU-minutes."]}}